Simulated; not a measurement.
{"formula": "PtSn2", "space_group": "Fm-3m", "property": "surface energy and work function", "of": {"face": "(1 1 0)", "termination": "half a plane of PtSn2, with PtSn2 at 2.29 Å beneath it as cut"}, "method": {"name": "r²SCAN on a slab", "program": "dft", "known_error": "In our r²SCAN tests, work functions were 0.2 eV too low on average and up to 0.7 (37 faces of 16 crystals), and five elements' mean surface energies within 21% of measurement; compounds' are untested."}, "notes": ["The surface stress is rough: in our test on one face of a metal, it went from 0.8 to 1.9 N/m with the mesh and the thickness.", "The cut leaves half of one plane on each side, and a face that ends in a whole plane can have very different values.", "The cut breaks 16.8 Sn–Sn (3.24 Å) and 13.5 Pt–Sn (2.81 Å) bonds per nm², for the two new faces together.", "The slab is bare and stoichiometric. A learned potential (PET-OMat) chose its cut and starting positions, from which r²SCAN relaxed it. A reconstruction may have been missed, and no other thickness was tried.", "The values leave out spin–orbit coupling."], "values": {"surface_energy_J_per_m2": 0.67, "work_function_eV": 4.42, "tensile_surface_stress_averaged_over_directions_N_per_m": 1.6, "outer_atoms_move_out_from_slab_middle_A": {"Pt": -0.37, "Sn": -0.12}}, "structure": {"cell": {"a": 6.48}, "sites": [["Pt", "4a", 0, 0, 0], ["Sn", "8c", 0.25, 0.25, 0.25]], "relaxed_in": "r²SCAN", "starting_structure": "a measured one from the Crystallography Open Database", "slab": {"atoms": 42, "thickness_A": 16.0, "surface_cell": {"a": 4.58, "b": 12.96, "gamma": 90.0}}}, "ground_state": {"method": "r²SCAN", "program": "dft", "energy_above_hull_meV_per_atom": 0, "magnetic_order": "none"}, "notes_on_the_results": {"notes": ["Another cut of this face gives 0.65 J/m²."]}, "run_times": {"this_property": ["The learned potential PET-OMat, first guess at the structure, which DFT may not use (3 atoms): 8 s on 4 vCPUs (AMD EPYC).", "The learned potential PET-OMat, screening and relaxations of candidate slabs, 3 runs (at most 112 atoms): from 25 s (1 face) to 68 s (8 faces) on 16 vCPUs (Intel Xeon), summing to 2.0 min.", "r²SCAN relaxation in a fixed cell, 5 runs (cell with vacuum): from 26 s (12 atoms, 64 k-points, 4 steps) to 10 min (42 atoms, 24 k-points, 5 steps) on 16 vCPUs (AMD EPYC), summing to 21 min.", "r²SCAN single point, 6 runs: from 38 s (12 atoms, 144 k-points, cell with vacuum) to 99 s (15 atoms, 144 k-points, cell with vacuum) on 4 vCPUs (Intel Xeon), summing to 6.7 min.", "r²SCAN single point, 4 runs: from 58 s (21 atoms, 108 k-points, cell with vacuum) to 3.5 min (42 atoms, 60 k-points, cell with vacuum) on 16 vCPUs (AMD EPYC), summing to 7.2 min.", "Together these used 8.6 vCPU-hours.", "These runs were for 5 cuts of its faces together."]}}